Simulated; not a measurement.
{"film": "amorphous In–Ga–Zn oxide (In:Ga:Zn = 3:1:1)", "defect": "one added H", "series": "Added H atoms in amorphous In–Ga–Zn oxide (In:Ga:Zn = 3:1:1), from site to site", "method": "Plane-wave PAW DFT in our DFT code, at the one k-point (¼, ¼, ¼) and at the film's own fixed lattice. r²SCAN found the structures, with the middle of a smooth cutoff at 330 eV in the searches and then at 540 eV. HSE06, DD-PBE0 and HISS are single points at those structures, at 510 eV. DD-PBE0 has 1/ε∞ = 0.26 of exact exchange, by the film's calculated ε∞, and HISS is a double range-separated hybrid. An even number of electrons was relaxed without spin, and then tested for a lower magnetic state in r²SCAN, but in the hybrids only at saddles with a narrow gap. \"HSE06, relaxed\" is no single point, but has each structure converged again in HSE06. At each charge DFT relaxed starting structures about the site, and for a full shell that stayed there a learned potential proposed more. The lowest form at the site was taken, which needn't be the lowest in the cell. Where hops were searched, it then settled, step by step, into any lower minimum that it reaches with its electrons kept, either over less than 0.2 eV or, if that minimum is no hop away, by a way no higher than its lowest hop. Values are for the settled form unless they say otherwise. H was searched throughout one sphere, of radius 3.5 Å about an O, so its forms lie at different places. At +1 it's a hydroxyl. At −1 it was searched as H⁻ on metal, and separately as a hydroxyl beside two electrons that metals trap within 4.2 Å of the H, and a level takes the lower of those in each method unless it says otherwise. That second search mostly began by drawing two metals together as the O between them made way. It had no learned potential, hops or settling, so how fast its form arises is unknown, and charge 0 wasn't started from it. A hop moves an O or H by over 1.5 Å to another site, or changes what an H is bonded to. It keeps any trapped electrons at every minimum and saddle on its way, and in r²SCAN has a barrier back of at least 0.15 eV. Its barrier is r²SCAN's highest saddle over the start, with no zero-point energy or correction for images. Where it has several, those within 0.1 eV of that one were tested too, and some lower ones, as where its prefactor is large. Its rate adds the waiting time over any of them that lengthens the wait by a quarter or more in some method. An untested one may still be the slowest. A rate is along that one way, and counts no time in any minimum but the start. A hop's end may fall further. A single hop may be undone, so these aren't the activation energies of diffusion. Climbing-image nudged elastic bands (NEBs) ran towards the likeliest neighbouring minima. A saddle was sought at each hump, and any that converged was relaxed down both sides, until saddles, or NEBs with no hump, joined the two ends, or a few rounds had run. The lowest hops found are given, with each sort of end in turn. Rates are from harmonic transition-state theory with quantum modes and no thermal expansion, times Skodje and Truhlar's tunnelling factor for a parabolic barrier. A prefactor is one saddle's rate divided by exp(−barrier/kT), so it includes the zero-point energy, which the barrier leaves out. Every method's rate has r²SCAN's prefactor, in which any other mode within 15 cm⁻¹ of zero counts as 15. The modes are the whole cell's, at the lower cutoff. Structures and charges are r²SCAN's. In, Ga and Zn count as bonded to O within 2.65, 2.35 and 2.5 Å, and to H within 2.45, 2.2 and 2.25. A bond to O is broken or made if it passes that by 0.15 Å on both sides. Coordinates are in Å from the O, the vacant site, the H or the middle of two H.", "film's_making": "The film is modelled by 8 cubic, periodic and stoichiometric cells of 168 atoms, with no surface and no hydrogen of their own. A learned potential cooled each from a melt, at 10 K/ps from 1,900 to 700 K, at no pressure. r²SCAN relaxed the cells to zero pressure, though a cube keeps a shear stress of about 1 GPa, and aged them: it put a vacancy (neutral, and +2) or a proton at each O, or a hydride beside each metal atom, relaxed, undid that and relaxed again, and kept any form that was over 0.04 eV lower with no O–O or metal–metal bond. A wider search can still find lower ones. A sputtered or ALD film isn't made so, and its structure may differ.", "known_errors": "At 34 sites r²SCAN's search was repeated with twice the effort and another seed. Of their 50 lowest barriers, 37 stayed within 0.05 eV. The rest moved by a median of 24%, and three several-fold, mostly as the defect began in another form. At the full cutoff and with opposite finite differences, 12 hops' r²SCAN prefactors moved by 0.08 of a decade (root mean square; 20%), but the harmonic approximation itself wasn't tested. Converged again in cells eight times as large, in r²SCAN at the lower cutoff, 61 barriers moved by 0.10 eV (root mean square; 12% of their mean), and most where the defect rearranges the film widely. Nine more had saddles whose filled level lay over r²SCAN's conduction edge or within 0.3 eV of it, and at least four of those ionised. Even with their electrons kept at the defect, the nine fell by 25% on average (17% in HSE06 at those structures), and two by over 75%. At the same structures, 31 r²SCAN barriers differed in VASP by 0.05 eV (root mean square; 6%). Against the RPA at the same structures, 36 barriers of defects with H were on average 12% lower in r²SCAN, and 7 to 8% in HSE06 and DD-PBE0, while HISS's scattered by 12%. For 24 of bare vacancies, the root mean square difference was 5% in HSE06 and DD-PBE0, 10% in r²SCAN and 14% in HISS. ", "lab_check": "We found no measurement of single hops in a film, or of H⁻'s, so only H⁺'s long-range diffusion was tested. For H⁺ in crystalline In₂O₃, HSE06's diffusivity at 450 °C was 6 times the measured one, within our bar of 30 times, but its activation energy was 44% (0.21 eV) too high, which misses our bar of 25%. In amorphous InGaZnO₄, HSE06's diffusivity (a geometric mean of eight cells) was off from four measured ones by a factor of 12 (from the logarithms' root mean square), within the bar of 30, being about 12 times too low at 100 °C and 19 times too high at 400. Its activation energy was 54% (0.44 eV) over the slope through those four, which misses the bar of 25%, and the other methods' were 46 to 68% over. The search was widened after the first comparison, in which HSE06 had a factor of 14 and 61%. The four are from one study, by way of a later paper's figure, of films rich in H whose ratio we took to be 1:1:1, and don't lie on one line: deuterium's slope up to 200 °C is 0.89 eV, and H's from 300 °C is 1.29. In crystalline ZnO, where we set no bar as measured slopes disagree, HSE06's diffusivity at 300 °C was about 85 times two measured ones, which traps may lower. Models of films' anneals and transistors' drift that were built on like calculations have missed their tests against measurements.", "cell": {"atoms": "In42 Ga14 Zn14 O98", "side_Å": 13.0, "film's_density_g/cm³": 6.27}, "site": "cell 3, site 136, an O that was chosen at random, apart from its cell's others", "charges": [{"charge": "+1", "start": {"hydrogen_is": "a hydroxyl", "hydrogen": [{"nearest_O_Å": 0.99, "next_O_Å": 1.78, "between_those_O_Å": 2.76, "nearest_O's_metals": "In at 2.14 Å (4 O), In at 2.25 Å (6 O), In at 2.40 Å (6 O)", "Bader_charge_e": 0.62}]}, "search": "16 relaxations at neighbouring places, 45 NEBs and 44 saddles", "hops": [{"hop": "the proton moves to another O", "saddles_on_the_way": 1, "H_moves_Å": [2.44], "film's_change": {"furthest_move": "O by 0.54 Å", "move_over_0.5_Å": "1 O and 1 Zn", "bonds_broken": "1 In–O and 1 Zn–O", "bonds_made": "2 In–O and 1 Zn–O"}, "saddle": {"its_unstable_mode_moves_most": "H", "hydrogen": [{"nearest_O_Å": 1.213, "next_O_Å": 1.24, "between_those_O_Å": 2.42, "nearest_O's_metals": "In at 2.03 Å (4 O), In at 2.12 Å (6 O)", "Bader_charge_e": 0.62}], "atoms_within_3.5_Å_of_the_moving_H_xyz": "H 0.00 0.00 0.00; O 0.33 0.08 -1.16; O -0.69 -0.13 1.02; In -2.28 -0.39 -0.22; O 1.75 1.50 1.11; In 0.04 1.26 2.43; In 1.37 -1.50 -1.90; O -2.03 1.53 -1.45; In -0.08 1.67 -2.50; O -0.48 2.93 1.23; O 1.29 -2.96 -0.51; Ga 1.35 3.11 0.31", "imaginary_wavenumber_cm⁻¹": 938}, "end": {"hydrogen_is": "a hydroxyl", "hydrogen": [{"nearest_O_Å": 0.972, "next_O_Å": 2.9, "between_those_O_Å": 3.1, "nearest_O's_metals": "In at 2.26 Å (6 O), In at 2.29 Å (6 O), In at 2.63 Å (6 O)", "Bader_charge_e": 0.57}]}, "end_over_the_start_eV": {"r²SCAN": 0.07, "HSE06": 0.12, "DD-PBE0": 0.12, "HISS": 0.17, "HSE06, relaxed": 0.12}, "barrier_eV": {"r²SCAN": 0.85, "HSE06": 0.85, "DD-PBE0": 0.86, "HISS": 0.88, "HSE06, relaxed": 0.85}, "barrier's_range_across_methods": {"eV": 0.02, "percent_of_their_mean": 3}, "zero-point_change_eV": -0.12, "rates": {"100 °C": {"prefactor_THz": 460.0, "log10_of_the_rate_per_second": {"r²SCAN": 3.1, "HSE06": 3.1, "DD-PBE0": 3.1, "HISS": 2.8, "HSE06, relaxed": 3.2}, "range_in_decades": 0.3, "H's_rate_over_D's": 4.9}, "250 °C": {"prefactor_THz": 130.0, "log10_of_the_rate_per_second": {"r²SCAN": 5.9, "HSE06": 5.9, "DD-PBE0": 5.9, "HISS": 5.7, "HSE06, relaxed": 5.9}, "range_in_decades": 0.2, "H's_rate_over_D's": 3.0}, "400 °C": {"prefactor_THz": 73.0, "log10_of_the_rate_per_second": {"r²SCAN": 7.5, "HSE06": 7.5, "DD-PBE0": 7.4, "HISS": 7.3, "HSE06, relaxed": 7.5}, "range_in_decades": 0.2, "H's_rate_over_D's": 2.4}}}, {"hop": "the proton moves to another O", "saddles_on_the_way": 2, "H_moves_Å": [3.89], "film's_change": {"furthest_move": "O by 1.05 Å", "move_over_0.5_Å": "2 O", "bonds_broken": "1 In–O and 1 Zn–O", "bonds_made": "1 In–O and 1 Zn–O"}, "saddle": {"its_unstable_mode_moves_most": "H", "hydrogen": [{"nearest_O_Å": 1.226, "next_O_Å": 1.26, "between_those_O_Å": 2.43, "nearest_O's_metals": "In at 2.07 Å (4 O), In at 2.17 Å (6 O), In at 2.35 Å (6 O)", "Bader_charge_e": 0.59}], "atoms_within_3.5_Å_of_the_moving_H_xyz": "H 0.00 0.00 0.00; O 1.05 0.28 0.56; O -1.25 -0.17 -0.07; In -0.80 0.26 2.01; O -0.67 2.23 0.81; O 0.61 1.16 -2.12; In 1.21 2.23 -0.39; O -0.05 -2.68 0.47; In 2.58 -1.07 0.19; In -1.56 -2.17 -0.86; Ga 0.89 -0.51 -2.75; In -2.44 1.70 -0.29; O 2.14 -1.43 -1.80; O -0.77 -1.37 -2.81", "imaginary_wavenumber_cm⁻¹": 1145}, "end": {"hydrogen_is": "a hydroxyl", "hydrogen": [{"nearest_O_Å": 1.001, "next_O_Å": 1.69, "between_those_O_Å": 2.69, "nearest_O's_metals": "In at 2.20 Å (6 O), In at 2.22 Å (6 O), In at 2.23 Å (5 O)", "Bader_charge_e": 0.61}]}, "end_over_the_start_eV": {"r²SCAN": 0.14, "HSE06": 0.13, "DD-PBE0": 0.13, "HISS": 0.13, "HSE06, relaxed": 0.12}, "barrier_eV": {"r²SCAN": 0.88, "HSE06": 0.93, "DD-PBE0": 0.94, "HISS": 1.0, "HSE06, relaxed": 0.92}, "barrier's_range_across_methods": {"eV": 0.12, "percent_of_their_mean": 13}, "zero-point_change_eV": -0.1, "other_saddles_that_slow_it": [{"over_r²SCAN's_highest_eV": {"r²SCAN": -0.12, "HSE06": -0.12, "DD-PBE0": -0.12, "HISS": -0.14}, "imaginary_wavenumber_cm⁻¹": 202, "zero-point_change_eV": -0.03, "prefactor_THz": {"100 °C": 12.0, "250 °C": 12.0, "400 °C": 12.0}}], "rates": {"100 °C": {"prefactor_THz": 130.0, "log10_of_the_rate_per_second": {"r²SCAN": 2.1, "HSE06": 1.4, "DD-PBE0": 1.3, "HISS": 0.6, "HSE06, relaxed": 1.6}, "range_in_decades": 1.6, "H's_rate_over_D's": 4.4}, "250 °C": {"prefactor_THz": 35.0, "log10_of_the_rate_per_second": {"r²SCAN": 5.0, "HSE06": 4.5, "DD-PBE0": 4.4, "HISS": 3.9, "HSE06, relaxed": 4.6}, "range_in_decades": 1.1, "H's_rate_over_D's": 2.7}, "400 °C": {"prefactor_THz": 18.0, "log10_of_the_rate_per_second": {"r²SCAN": 6.6, "HSE06": 6.2, "DD-PBE0": 6.2, "HISS": 5.7, "HSE06, relaxed": 6.3}, "range_in_decades": 0.9, "H's_rate_over_D's": 2.2}}, "notes": ["Its rates, and H's over D's (in r²SCAN), count the other saddle given too, while the barrier and the prefactor beside them are those of r²SCAN's highest alone. A height over it is from single points at both saddles, as the search left them, with spin tested only at a narrow gap. Relaxed HSE06 takes HSE06's."]}, {"hop": "the proton moves to another O", "saddles_on_the_way": 2, "at_the_highest": "a rearrangement on the way", "H_moves_Å": [2.52], "film's_change": {"furthest_move": "O by 0.35 Å", "bonds_made": "1 In–O"}, "saddle": {"its_unstable_mode_moves_most": "O", "hydrogen": [{"nearest_O_Å": 0.988, "next_O_Å": 1.9, "between_those_O_Å": 2.77, "nearest_O's_metals": "Ga at 1.89 Å (4 O), In at 2.26 Å (5 O)", "Bader_charge_e": 0.59}], "moving_O's_metals": "In at 2.01 Å (4 O), In at 2.03 Å (5 O)", "atoms_within_3.5_Å_of_the_moving_O_xyz": "O 0.00 0.00 0.00; H 1.44 0.92 -0.83; In 0.81 -1.74 -0.59; In -1.00 1.36 -1.14; O 1.74 1.39 -1.65; O 0.96 1.03 2.51; O -2.71 0.97 0.05; In -2.67 -1.06 1.00; O -0.17 3.08 -0.03; Ga 0.55 2.60 1.63; O -1.51 0.23 -2.84; O 0.58 -3.14 0.85; O 2.82 -1.29 -1.21; O 0.16 -2.25 -2.50", "imaginary_wavenumber_cm⁻¹": 109}, "end": {"hydrogen_is": "a hydroxyl", "hydrogen": [{"nearest_O_Å": 0.973, "next_O_Å": 2.19, "between_those_O_Å": 2.79, "nearest_O's_metals": "Ga at 1.92 Å (4 O), In at 2.36 Å (5 O), In at 2.56 Å (6 O)", "Bader_charge_e": 0.58}]}, "end_over_the_start_eV": {"r²SCAN": 0.55, "HSE06": 0.46, "DD-PBE0": 0.45, "HISS": 0.35, "HSE06, relaxed": 0.45}, "barrier_eV": {"r²SCAN": 0.93, "HSE06": 0.87, "DD-PBE0": 0.86, "HISS": 0.81, "HSE06, relaxed": 0.87}, "barrier's_range_across_methods": {"eV": 0.12, "percent_of_their_mean": 14}, "zero-point_change_eV": 0.02, "rates": {"100 °C": {"prefactor_THz": 1.5, "log10_of_the_rate_per_second": {"r²SCAN": -0.4, "HSE06": 0.5, "DD-PBE0": 0.5, "HISS": 1.2, "HSE06, relaxed": 0.5}, "range_in_decades": 1.6, "H's_rate_over_D's": 1.0}, "250 °C": {"prefactor_THz": 1.8, "log10_of_the_rate_per_second": {"r²SCAN": 3.3, "HSE06": 3.9, "DD-PBE0": 4.0, "HISS": 4.4, "HSE06, relaxed": 3.9}, "range_in_decades": 1.1, "H's_rate_over_D's": 1.0}, "400 °C": {"prefactor_THz": 2.0, "log10_of_the_rate_per_second": {"r²SCAN": 5.3, "HSE06": 5.8, "DD-PBE0": 5.8, "HISS": 6.2, "HSE06, relaxed": 5.8}, "range_in_decades": 0.9, "H's_rate_over_D's": 1.0}}}]}, {"charge": "−1", "start": {"hydrogen_is": "H on metal", "hydrogen": [{"nearest_O_Å": 2.458, "its_metals": "In at 1.80 Å (5 O), In at 2.17 Å (5 O)", "Bader_charge_e": -0.45}]}, "search": "22 relaxations at neighbouring places, 17 NEBs and 19 saddles", "ionising": "It can give electrons to the conduction band, as it becomes a hydroxyl. In r²SCAN the lowest such way found has its top 0.90 eV over the start. That is only an upper bound, and has no rate, since the band lies well over its true edge at this k-point. That way is lower than any hop that was found at this charge, so in r²SCAN it would probably ionise first.", "hops": [{"hop": "H moves among the metals", "saddles_on_the_way": 1, "H_moves_Å": [3.54], "film's_change": {"furthest_move": "O by 1.73 Å", "move_over_0.5_Å": "4 O and 1 Ga", "bonds_broken": "2 In–O and 2 Ga–O", "bonds_made": "2 In–O and 1 Zn–O"}, "saddle": {"its_unstable_mode_moves_most": "O", "hydrogen": [{"nearest_O_Å": 2.419, "its_metals": "In at 1.88 Å (5 O), Ga at 2.18 Å (4 O)", "Bader_charge_e": -0.44}], "moving_O's_metals": "Ga at 1.79 Å (4 O), In at 2.05 Å (5 O)", "atoms_within_3.5_Å_of_the_moving_O_xyz": "O 0.00 0.00 0.00; Ga 0.96 -1.19 -0.94; In -0.16 2.02 0.34; H -1.85 -0.98 -1.41; In -2.69 -0.26 0.10; O 0.62 1.60 2.26; O -2.05 1.57 1.36; O 0.85 -2.81 0.15; O 2.77 -0.81 -0.80; Ga 2.21 0.72 1.95; O 0.80 -1.78 -2.64; O 1.53 1.36 -2.59; O -0.79 2.98 -1.33; O -2.39 -1.88 1.43; O 1.99 -1.06 2.53; O 2.96 1.68 0.60; Ga -1.29 1.19 3.02", "imaginary_wavenumber_cm⁻¹": 168}, "end": {"hydrogen_is": "H on metal", "hydrogen": [{"nearest_O_Å": 2.464, "its_metals": "Ga at 1.55 Å (3 O)", "Bader_charge_e": -0.38}]}, "end_over_the_start_eV": {"r²SCAN": 0.43, "HSE06": 0.53, "DD-PBE0": 0.53, "HISS": 0.58, "HSE06, relaxed": 0.55}, "barrier_eV": {"r²SCAN": 0.98, "HSE06": 1.12, "DD-PBE0": 1.13, "HISS": 1.33, "HSE06, relaxed": 1.13}, "barrier's_range_across_methods": {"eV": 0.35, "percent_of_their_mean": 31}, "zero-point_change_eV": -0.07, "rates": {"100 °C": {"prefactor_THz": 62.0, "log10_of_the_rate_per_second": {"r²SCAN": 0.6, "HSE06": -1.3, "DD-PBE0": -1.5, "HISS": -4.2, "HSE06, relaxed": -1.4}, "range_in_decades": 4.8, "H's_rate_over_D's": 1.2}, "250 °C": {"prefactor_THz": 44.0, "log10_of_the_rate_per_second": {"r²SCAN": 4.2, "HSE06": 2.9, "DD-PBE0": 2.7, "HISS": 0.8, "HSE06, relaxed": 2.8}, "range_in_decades": 3.4, "H's_rate_over_D's": 1.2}, "400 °C": {"prefactor_THz": 37.0, "log10_of_the_rate_per_second": {"r²SCAN": 6.2, "HSE06": 5.2, "DD-PBE0": 5.1, "HISS": 3.6, "HSE06, relaxed": 5.1}, "range_in_decades": 2.6, "H's_rate_over_D's": 1.1}}}, {"hop": "H moves among the metals", "saddles_on_the_way": 1, "at_the_highest": "a rearrangement on the way", "H_moves_Å": [2.71], "film's_change": {"furthest_move": "O by 1.54 Å", "move_over_0.5_Å": "4 O", "bonds_broken": "1 In–O and 1 Ga–O", "bonds_made": "3 In–O"}, "saddle": {"its_unstable_mode_moves_most": "O", "hydrogen": [{"nearest_O_Å": 2.335, "its_metals": "Ga at 1.88 Å (4 O), Ga at 1.88 Å (4 O)", "Bader_charge_e": -0.52}], "moving_O's_metals": "Ga at 1.83 Å (4 O), In at 2.06 Å (5 O)", "atoms_within_3.5_Å_of_the_moving_O_xyz": "O 0.00 0.00 0.00; Ga 0.60 -1.33 -1.11; In -0.60 1.95 0.28; Ga 1.62 0.54 1.76; O 0.12 1.51 2.23; O 2.43 -0.92 -0.86; H -1.08 -1.98 -1.67; O 0.51 -2.89 0.10; O 2.43 1.63 0.54; O -2.49 1.45 1.28; O 1.49 -1.19 2.51; O 1.08 1.38 -2.68; In 2.71 1.08 -1.44; In -3.32 -0.22 0.22; O -1.34 2.77 -1.42", "imaginary_wavenumber_cm⁻¹": 130}, "end": {"hydrogen_is": "H on metal", "hydrogen": [{"nearest_O_Å": 2.363, "its_metals": "Ga at 1.73 Å (4 O), Ga at 1.90 Å (4 O)", "Bader_charge_e": -0.51}]}, "end_over_the_start_eV": {"r²SCAN": 0.45, "HSE06": 0.52, "DD-PBE0": 0.53, "HISS": 0.67, "HSE06, relaxed": 0.53}, "barrier_eV": {"r²SCAN": 0.99, "HSE06": 1.01, "DD-PBE0": 1.02, "HISS": 1.13, "HSE06, relaxed": 1.01}, "barrier's_range_across_methods": {"eV": 0.14, "percent_of_their_mean": 13}, "zero-point_change_eV": -0.03, "rates": {"100 °C": {"prefactor_THz": 8.1, "log10_of_the_rate_per_second": {"r²SCAN": -0.4, "HSE06": -0.8, "DD-PBE0": -0.9, "HISS": -2.3, "HSE06, relaxed": -0.8}, "range_in_decades": 1.9, "H's_rate_over_D's": 1.1}, "250 °C": {"prefactor_THz": 6.7, "log10_of_the_rate_per_second": {"r²SCAN": 3.3, "HSE06": 3.1, "DD-PBE0": 3.0, "HISS": 2.0, "HSE06, relaxed": 3.1}, "range_in_decades": 1.3, "H's_rate_over_D's": 1.1}, "400 °C": {"prefactor_THz": 6.2, "log10_of_the_rate_per_second": {"r²SCAN": 5.4, "HSE06": 5.2, "DD-PBE0": 5.1, "HISS": 4.4, "HSE06, relaxed": 5.2}, "range_in_decades": 1.0, "H's_rate_over_D's": 1.0}}}]}], "note_on_the_runs": "A run of rough relaxations has up to four, with the time of all and the steps of the longest.", "run_times": ["rough r²SCAN relaxations of a search, in our DFT code, 10 runs (169 atoms): 188 to 560 s each on 8 vCPUs (AMD EPYC).", "rough r²SCAN bands, with their saddles and descents, in our DFT code, 62 runs (169 atoms): 171 to 2,065 s each on 8 vCPUs (AMD EPYC).", "r²SCAN saddle search and single point, in our DFT code, 6 runs (169 atoms): 302 to 664 s each on 8 vCPUs (AMD EPYC).", "single points in HSE06, DD-PBE0, HISS, with the search for lower states, in our DFT code, 10 runs (169 atoms): 37 to 56 s each on one H200.", "HSE06 saddle search and single point, in our DFT code, 5 runs (169 atoms): 26 to 39 s each on one H200.", "r²SCAN relaxation and single point, in our DFT code, 5 runs (169 atoms): 238 to 310 s each on 8 vCPUs (AMD EPYC).", "HSE06 relaxation and single point, in our DFT code, 5 runs (169 atoms): 20 to 28 s each on one H200.", "the whole cell's rough r²SCAN force constants, by finite differences, in our DFT code, 7 runs (169 atoms): 168 to 219 s each on one H200.", "the whole cell's rough r²SCAN force constants, by finite differences, in our DFT code, 2 runs (169 atoms): 185 to 186 s each on one H100.", "single points in r²SCAN, HSE06, DD-PBE0, HISS, with the search for lower states, in our DFT code, 4 runs (169 atoms): 42 to 47 s each on one H100."]}